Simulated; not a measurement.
{"formula": "V2CS2", "space_group": "R-3m", "property": "Bader charges", "method": {"name": "r²SCAN+rVV10, with Bader's analysis of the density", "program": "our DFT code", "known_error": "In our tests on over 100 crystals, our DFT code's and VASP's mean charges of an element differed by 0.01 e in the median, and by about 0.3 e at most, in perchlorates, where our DFT code's match a calculation with all the electrons."}, "notes": ["A Bader charge is not an oxidation state: in a salt it's usually smaller, and in an alloy it also counts how the atoms share the space.", "Our own script averages the atoms' charges, and gives any maximum of the density on a bond between two like atoms of a non-metal or metalloid to those atoms.", "Electrons between the atoms, as in an electride, count as an atom's unless the density has a maximum there."], "structure": {"cell": {"a": 3.053, "c": 25.429}, "sites": [["V", "6c", 0, 0, 0.376], ["C", "3a", 0, 0, 0], ["S", "6c", 0, 0, 0.2293]], "relaxed_in": "r²SCAN+rVV10", "starting_structure": "a calculated one from the Alexandria database"}, "values": {"mean_charges_e": {"V": 1.55, "C": -1.72, "S": -0.69}, "mean_basin_volumes_Å3": {"V": 7.9, "C": 11.0, "S": 20.9}}, "ground_state": {"method": "r²SCAN+rVV10", "program": "our DFT code", "energy_above_hull_meV_per_atom": 187, "magnetic_order": "none"}, "run_times": {"this_property": ["Our DFT code, r²SCAN+rVV10 single point with Bader charges (5 atoms, 1,352 k-points): 17 s on 4 vCPUs (Intel Xeon)."]}}